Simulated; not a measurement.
{"formula": "CaPdGaSn", "space_group": "R3m", "property": "relaxed structure and formation energy", "method": {"name": "r²SCAN", "program": "dft", "known_error": "On alloys and other crystals with few anions or none in our tests, it missed measured formation enthalpies by 0.05 eV per atom and volumes by 1.5% on average. Its competing phases and elements may have used any of our builds. Put on one zero, their energies agreed within 0.13 meV per atom in nine of ten, but about one magnetic run in fifty ended in another state."}, "notes": ["A learned potential took the relaxation's first steps, and DFT finished it. No distortion of lower symmetry was looked for, except any that an order of spins or orbitals brings, so the crystal may be unstable against one.", "The values with spin–orbit coupling rest on a further run, with no atom moved. All the others leave it out.", "The hull is built from a list of measured and predicted phases of these elements, in the same method. Most of those were relaxed by a learned potential and then loosely by DFT, which in a few left the potential's cell as it was.", "In our tests the cohesive energies of 22 transition metals missed by 0.4 eV per atom on average, and a compound carries its elements' errors in proportion.", "The states at the Fermi level are averaged over about 0.1 eV.", "Our list of phases has no other structure of this formula, so none was compared.", "r²SCAN puts grey tin, the reference for Sn, about 0.1 eV per atom too far below white tin, the metal (against the real difference in Mehl et al., arXiv:2010.07168). So a metal's formation energy can be about 0.1 eV too high for each Sn atom, as our fit to measured intermetallics also finds, with a wide scatter. That changes its energy above the hull only where elemental Sn is a competing phase."], "structure": {"cell": {"a": 4.362, "c": 16.608}, "sites": [["Ca", "3a", 0, 0, 0], ["Pd", "3a", 0, 0, 0.1961], ["Ga", "3a", 0, 0, 0.5559], ["Sn", "3a", 0, 0, 0.7933]], "relaxed_in": "r²SCAN", "before_relaxation": {"source": "a calculated one from the Alexandria database", "space_group": "R3m", "cell": {"a": 4.422, "c": 16.41}, "sites": [["Ca", "3a", 0, 0, 0], ["Pd", "3a", 0, 0, 0.1963], ["Ga", "3a", 0, 0, 0.5569], ["Sn", "3a", 0, 0, 0.7922]]}}, "values": {"formation_energy_eV_per_atom": -0.665, "energy_above_hull_meV_per_atom": 46, "cohesive_energy_eV_per_atom": 3.74, "band_gap_eV": 0.0, "states_at_fermi_level_per_eV_per_atom": 0.36, "unenhanced_sommerfeld_coefficient_mJ_per_K2_per_mol_of_atoms": 0.85, "density_g_per_cm3": 6.1, "volume_Å3_per_atom": 22.8, "magnetic_order": "none", "formation_energy_with_spin_orbit_eV_per_atom": -0.663, "band_gap_with_spin_orbit_eV": 0.0, "states_at_fermi_level_with_spin_orbit_per_eV_per_atom": 0.36, "dimensions_of_bonding": 3, "is_polar": true, "nearest_neighbours_Å": {"Pd–Ga": 2.56, "Pd–Sn": 2.77, "Ca–Ga": 3.12}, "neighbours": {"Ca": "3 Ga at 3.12 Å, 4 Pd (1 at 3.26 and 3 at 3.40 Å) and 4 Sn (3 at 3.28 and 1 at 3.43 Å)", "Pd": "3 Ga at 2.56 Å, 3 Sn at 2.77 Å and 4 Ca (1 at 3.26 and 3 at 3.40 Å)", "Ga": "3 Pd at 2.56 Å, 3 Sn at 2.98 Å and 3 Ca at 3.12 Å", "Sn": "3 Pd at 2.77 Å, 3 Ga at 2.98 Å and 4 Ca (3 at 3.28 and 1 at 3.43 Å)"}, "lowest_mixture_of_other_formulas": [{"formula": "CaPdGa3", "space_group": "Cmcm", "share_of_atoms": 0.417, "formation_energy_eV_per_atom": -0.653, "structure_is_by_analogy": true}, {"formula": "CaPdSn2", "space_group": "Cmcm", "share_of_atoms": 0.333, "formation_energy_eV_per_atom": -0.685, "structure_is_from": "the Materials Project"}, {"formula": "CaPdSn", "space_group": "Pnma", "share_of_atoms": 0.25, "formation_energy_eV_per_atom": -0.843, "structure_is_from": "the Materials Project"}], "energy_above_that_mixture_meV_per_atom": 46}, "notes_on_the_results": {"notes": ["The formation energy is relative to fcc Ca, fcc Pd (ferromagnetic in r²SCAN, unlike the real metal; the moments lower that metal by about 10 meV per Pd atom), α-Ga and grey Sn.", "No moments survive from a start with parallel spins."]}, "run_times": {"relaxation_and_ground_state": ["The learned potential PET-MAD, first guess at the structure, which DFT may not use (4 atoms): 12 s on 4 vCPUs (AMD EPYC).", "r²SCAN single point, 3 runs (4 atoms): from 5 s (320 k-points, light settings) to 10 s (320 k-points, spin-polarised, light settings) on 4 vCPUs (AMD EPYC), summing to 24 s.", "r²SCAN relaxation (4 atoms, 500 k-points, 6 steps): 19 s on 4 vCPUs (AMD EPYC).", "r²SCAN relaxation (4 atoms, 2,560 k-points, 6 steps): 19 s on 16 vCPUs (AMD EPYC).", "r²SCAN single point with band energies (4 atoms, 675 k-points, bands at 264 k-points): 21 s on 4 vCPUs (AMD EPYC).", "r²SCAN single point with density of states (4 atoms, 1,568 k-points): 25 s on 4 vCPUs (AMD EPYC).", "r²SCAN+SOC single point with density of states (4 atoms, 1,568 k-points): 29 s on 16 vCPUs (AMD EPYC).", "Together these used 20 vCPU-minutes."]}}